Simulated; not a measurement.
{"formula": "Ho2Be2GeO7", "space_group": "P-42_1m", "property": "orbital make-up of the electronic states", "method": {"name": "r²SCAN, with Löwdin's projections of the states", "program": "our DFT code", "known_error": "In our tests on 61 crystals, our DFT code and VASP agreed within 0.05 eV on a centre and 1 point on a share nine times in ten, but another choice of orbitals often changes a share by 10 to 60% of itself, and typically moves a centre by 0.1 eV, or by 0.3 for an early metal's d and 0.7 for a metal's p."}, "notes": ["Our DFT code projects the states on free atoms' orbitals, made orthogonal by Löwdin's method, and our own script averages over energy, so counts and shares are approximate.", "A shell's centre is the mean energy of the middle 80% of its filled states, over all its element's atoms, and its marks are the means around their 10% and 90% points. Its count includes its share of the bonds, so a formally empty shell has one too.", "What a shell has below the lowest energy that is counted, as in the 2s bands of N, O and F, is left out, so its count can be short.", "Energies are from the valence-band top, and states are counted down to −12 eV, or −17 for Ge 4s. A shell may have gaps between its marks, so its centre is a mean and needn't be a level. Weight in a distant band can pull a mark far out, and the centre too.", "The shares of the highest filled and the lowest empty state are means over any states that are degenerate with them. Those within 0.3 eV can differ, since a flatter band nearby can outweigh that state.", "The d shell of Ho is wide enough to take in part of the neighbours' states, so its weight in the filled states can be too high.", "The remaining notes are on the crystal's structure and ground state.", "Ho is calculated as trivalent, with its 4f electrons held in the core, so their moment and levels are left out. Its PAW file is pslibrary's, regenerated with an added f projector that was set by agreement with VASP.", "The gap in r²SCAN is usually too narrow, but the 4f levels that are left out, above all Pr's and Tb's, can really lie inside a wide gap, and make the real one narrower still."], "caution": "Some of these results are doubtful; see the notes after them.", "structure": {"cell": {"a": 7.355, "c": 4.763}, "sites": [["Ho", "4e", 0.158, 0.658, 0.4942], ["Be", "4e", 0.3645, 0.8645, 0.0489], ["Ge", "2a", 0, 0, 0], ["O", "2c", 0, 0.5, 0.8124], ["O", "4e", 0.3577, 0.8577, 0.7177], ["O", "8f", 0.0817, 0.1709, 0.7816]], "relaxed_in": "r²SCAN", "starting_structure": "a calculated one from the Materials Project"}, "values": {"filled_shells": {"Ho 5d": {"electrons_per_atom": 1.1, "centre_eV": -2.28, "lower_mark_eV": -4.7, "upper_mark_eV": -0.6}, "Ge 4s": {"electrons_per_atom": 0.5, "centre_eV": -7.14, "lower_mark_eV": -7.5, "upper_mark_eV": -5.1}, "Ge 4p": {"electrons_per_atom": 1.0, "centre_eV": -4.31, "lower_mark_eV": -5.3, "upper_mark_eV": -2.4}, "O 2p": {"electrons_per_atom": 5.0, "centre_eV": -2.11, "lower_mark_eV": -4.8, "upper_mark_eV": -0.4}}, "shares_within_0.3_eV_of_the_valence_band_top_percent": {"O 2p": 94, "Ho 5d": 3, "the rest": 3}, "shares_within_0.3_eV_of_the_conduction_band_bottom_percent": {"Ho 5d": 19, "O 2p": 11, "Ge 4s": 6, "the rest": 64}, "shares_of_the_highest_filled_state_percent": {"O 2p": 96, "Ho 5d": 2, "the rest": 3}, "shares_of_the_lowest_empty_state_percent": {"Ho 5d": 16, "O 2p": 8, "Ge 4s": 6, "the rest": 69}}, "ground_state": {"method": "r²SCAN", "program": "our DFT code", "energy_above_hull_meV_per_atom": 0, "magnetic_order_without_4f_moments": "none"}, "notes_on_the_results": {"notes": ["The rest of the states lies in shells that aren't named, such as most elements' outer s, or in no orbital, as between the atoms. At the conduction-band bottom it is so large that the named shells are a poor description. Most metals' empty p shells aren't projected on, so their neighbours' counts and shares take in part of that weight."]}, "run_times": {"this_property": ["Our DFT code, r²SCAN single point with density of states (24 atoms, 96 k-points, 768-point k-mesh for the density of states): 57 s on 16 vCPUs (Intel Xeon)."]}}